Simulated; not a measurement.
{"formula": "Ca6Sn2ON", "space_group": "Fm-3m", "property": "electric field gradients and quadrupole couplings", "method": {"name": "r²SCAN", "program": "dft", "known_error": "In our tests on 74 crystals, 83 quadrupole couplings of various elements lay typically 10% from the measured ones, and within 25% four times in five, though small ones can be far off."}, "notes": ["The gradients are for atoms at rest. Vzz is the tensor's principal value of largest size. A coupling is the size of eQVzz/h, for the isotope's tabulated quadrupole moment Q (Stone, IAEA, INDC(NDS)-0833, 2021).", "Spin–orbit coupling is left out, which can move the gradients at and beside Sn. In our tests it moved some heavy elements' by next to nothing, and Bi's in Bi₂Se₃ by over half."], "values": {"sites": {"Ca": {"Vzz_1e21_V_per_m2": -5.94, "asymmetry": 0.0, "Vzz_axis": "along ⟨100⟩ (along its bonds to N and O)", "isotope": "43Ca", "quadrupole_coupling_size_MHz": 5.86, "highest_NQR_line_MHz": 1.25}, "Sn": {"Vzz_1e21_V_per_m2": 0.0}, "O": {"Vzz_1e21_V_per_m2": 0.0}, "N": {"Vzz_1e21_V_per_m2": 0.0}}}, "structure": {"cell": {"a": 9.696}, "sites": [["Ca", "24e", 0.2522, 0, 0], ["Sn", "8c", 0.25, 0.25, 0.25], ["O", "4a", 0, 0, 0], ["N", "4b", 0.5, 0.5, 0.5]], "relaxed_in": "r²SCAN", "starting_structure": "a calculated one from the Materials Project"}, "ground_state": {"method": "r²SCAN", "program": "dft", "energy_above_hull_meV_per_atom": 0, "magnetic_order": "none"}, "notes_on_the_results": {"notes": ["Among the atoms of Ca, Vzz lies along 3 different directions."]}, "run_times": {"this_property": ["r²SCAN single point with electric field gradients (10 atoms, 12×12×12 k-mesh): 8 s on 16 vCPUs (AMD EPYC).", "r²SCAN single point with electric field gradients (10 atoms, 1,024 k-points): 14 s on 4 vCPUs (AMD EPYC).", "Together these used 3.1 vCPU-minutes."]}}